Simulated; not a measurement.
{"formula": "Sc2V2Ge2C", "space_group": "I4/mmm", "property": "magnetic moments under pressure", "method": {"name": "r²SCAN, from cells of slightly less and more volume with the shape and atoms relaxed, at 0 K", "program": "dft", "known_error": "In our tests of r²SCAN on three strongly magnetic metals, the net moment's fall with pressure was within 12% of the measured one in two of them, but three times too small in YFe₂, and in 29 crystals whose d ln m/d ln V was 1 or more, another meta-GGA found no magnetic order in half, and typically differed by a factor of two in the rest."}, "notes": ["The remaining notes are on the crystal's structure and ground state.", "r²SCAN can give a metal moments that are too large, or that the real one lacks, and can choose the wrong order."], "caution": "The crystal's structure or ground state is in some doubt; see the notes after the results.", "values": {"log_moment_slope_with_log_volume": 2.96, "hydrostatic_bulk_modulus_GPa": 120}, "structure": {"cell": {"a": 3.986, "c": 13.919}, "sites": [["Sc", "4e", 0, 0, 0.163], ["V", "4c", 0, 0.5, 0], ["Ge", "4e", 0, 0, 0.3687], ["C", "2a", 0, 0, 0]], "relaxed_in": "r²SCAN", "starting_structure": "a calculated one from the Alexandria database"}, "ground_state": {"method": "r²SCAN", "program": "dft", "energy_above_hull_meV_per_atom": 0, "magnetic_order": "antiferromagnetic"}, "notes_on_the_results": {"notes": ["With 2% less and more volume (steps of 0.02 in ln V), and the shape and atoms relaxed, in the same magnetic order, the pressure changes by +2.53 and −2.28 GPa, which is a bulk modulus of 120 GPa. Each 1% of volume changes a by 0.33% and c by 0.35%.", "The integral of the spin density's size, which is 0.37 μB per atom, changes by −5.85% when squeezed and by +5.99% when stretched, so d ln m/d ln V is 2.96.", "The remaining notes are on the crystal's structure and ground state.", "In its magnetic order, a distortion shifts atoms by up to 0.02 Å, which is averaged out in the structure that is given."]}, "run_times": {"this_property": ["r²SCAN relaxation in a fixed cell, 7 runs (28 atoms, 245 k-points, spin-polarised): from 2.6 min to 3.9 min (both of those: 3 steps) on 16 vCPUs (AMD EPYC), summing to 23 min."]}}